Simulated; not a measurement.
{"formula": "C15H14BrNO", "space_group": "P-1", "property": "relaxed structure and formation energy", "method": {"name": "r²SCAN+rVV10", "program": "dft", "known_error": "On molecular and organic crystals with hydrogen in our tests, none with a Hubbard U, it put 14 formation energies 0.1 eV per atom below their measured enthalpies, and made volumes 5% too small, on average. Its competing phases and elements may have used any of our builds. Put on one zero, their energies agreed within 0.13 meV per atom in nine of ten, but about one magnetic run in fifty ended in another state."}, "notes": ["The hull is built from a list of measured and predicted phases of these elements, in the same method. Most of those were relaxed by a learned potential and then loosely by DFT, which in a few left the potential's cell as it was.", "The formation energy leaves out zero-point energy, which matters with so much hydrogen.", "The cohesive energy is relative to free atoms, and not to free molecules.", "An organic compound can lie far above the hull and still keep, since its bonds change only over high barriers.", "The groups are judged by their atoms' distances, and leave out bonds to metals.", "A label such as C1 counts that element's sites, in the structure's order.", "The formation energy is relative to graphite, H₂ molecules, O₂ molecules, N₂ molecules and solid Br₂.", "Our list of phases has no other structure of this formula, so none was compared.", "In a crystal of molecules, the gap in r²SCAN+rVV10 was typically 35 to 45% narrower than by G₀W₀ in our tests."], "structure": {"cell": {"a": 6.239, "b": 10.245, "c": 10.631, "alpha": 66.91, "beta": 78.52, "gamma": 86.19}, "sites": [["C", "2i", 0.032, 0.1117, 0.3114], ["C", "2i", 0.0316, -0.0104, 0.1592], ["C", "2i", 0.07, 0.9822, 0.7251], ["C", "2i", 0.2307, 0.1762, 0.2329], ["C", "2i", 0.1974, 0.4588, 0.3533], ["C", "2i", 0.2189, 0.2974, 0.6025], ["C", "2i", 0.2306, 0.0539, 0.0808], ["C", "2i", 0.289, 0.0484, 0.6413], ["C", "2i", 0.3311, 0.1474, 0.1174], ["C", "2i", 0.2964, 0.5261, 0.2146], ["C", "2i", 0.319, 0.3719, 0.4507], ["C", "2i", 0.363, 0.5837, 0.7348], ["C", "2i", 0.4342, 0.7947, 0.3588], ["C", "2i", 0.4592, 0.6496, 0.5945], ["C", "2i", 0.4838, 0.4941, 0.8304], ["H", "2i", 0.0446, 0.0849, 0.868], ["H", "2i", 0.024, 0.4701, 0.387], ["H", "2i", 0.0458, 0.865, 0.599], ["H", "2i", 0.0482, 0.2686, 0.6149], ["H", "2i", 0.2209, 0.3671, 0.6584], ["H", "2i", 0.1928, 0.6037, 0.7684], ["H", "2i", 0.3088, 0.2482, 0.2625], ["H", "2i", 0.3079, 0.03, -0.0085], ["H", "2i", 0.2912, 0.0747, 0.53], ["H", "2i", 0.3381, 0.8877, 0.3136], ["H", "2i", 0.4064, 0.4424, 0.9386], ["H", "2i", 0.4173, 0.9699, 0.6703], ["H", "2i", 0.4133, 0.7134, 0.3193], ["H", "2i", 0.4882, 0.1955, 0.0582], ["O", "2i", 0.332, 0.737, 0.5075], ["N", "2i", 0.3416, 0.1705, 0.6682], ["Br", "2i", 0.1263, 0.6447, 0.0831]], "relaxed_in": "r²SCAN+rVV10", "before_relaxation": {"source": "a measured one from the Crystallography Open Database", "space_group": "P-1", "cell": {"a": 6.294, "b": 10.747, "c": 10.993, "alpha": 65.55, "beta": 78.67, "gamma": 86.68}, "sites": [["C", "2i", 0.0042, 0.1055, 0.315], ["C", "2i", 0.0217, 0.0023, 0.1597], ["C", "2i", 0.0872, 0.9819, 0.726], ["C", "2i", 0.1982, 0.1754, 0.2406], ["C", "2i", 0.2055, 0.4537, 0.3573], ["C", "2i", 0.2163, 0.2921, 0.6014], ["C", "2i", 0.2166, 0.0724, 0.0865], ["C", "2i", 0.301, 0.0537, 0.6479], ["C", "2i", 0.3018, 0.1584, 0.129], ["C", "2i", 0.3047, 0.5198, 0.2233], ["C", "2i", 0.3205, 0.3674, 0.4537], ["C", "2i", 0.363, 0.5892, 0.7245], ["C", "2i", 0.4377, 0.7872, 0.3571], ["C", "2i", 0.4595, 0.6521, 0.5886], ["C", "2i", 0.478, 0.5015, 0.819], ["H", "2i", 0.0362, 0.0564, 0.8689], ["H", "2i", 0.0593, 0.467, 0.3836], ["H", "2i", 0.0647, 0.8827, 0.6077], ["H", "2i", 0.0706, 0.2625, 0.6072], ["H", "2i", 0.2058, 0.3538, 0.6463], ["H", "2i", 0.2193, 0.6063, 0.7523], ["H", "2i", 0.2574, 0.2346, 0.268], ["H", "2i", 0.2881, 0.0609, 0.0095], ["H", "2i", 0.3053, 0.0818, 0.5514], ["H", "2i", 0.3583, 0.8651, 0.3056], ["H", "2i", 0.4115, 0.4571, 0.9098], ["H", "2i", 0.4166, 0.99, 0.6733], ["H", "2i", 0.4251, 0.7162, 0.3258], ["H", "2i", 0.4321, 0.2054, 0.0806], ["O", "2i", 0.3368, 0.7371, 0.5003], ["N", "2i", 0.3396, 0.173, 0.6717], ["Br", "2i", 0.1441, 0.6385, 0.0929]]}}, "values": {"formation_energy_eV_per_atom": -0.059, "energy_above_hull_meV_per_atom": 234, "cohesive_energy_eV_per_atom": 4.98, "band_gap_eV": 3.63, "gap_is_direct": false, "least_direct_gap_eV": 3.72, "density_g_per_cm3": 1.65, "volume_Å3_per_atom": 9.57, "magnetic_order": "none", "covalent_groups_of_non_metals_per_formula_unit": {"C15H14BrNO": 1}, "dimensions_of_bonding": 0, "is_polar": false, "nearest_neighbours_Å": {"C–H": 1.08, "C–O": 1.35, "C–C": 1.39, "C–N": 1.41, "C–Br": 1.91}, "neighbours": {"C1, C2, C4, C5, C7, C9, C12 and C15": "1 H at 1.08 to 1.09 Å and 2 C at 1.39 to 1.40 Å (C–C–C 119 to 121°)", "C3 and C11": "3 C at 1.39 to 1.51 Å", "C6 and C8": "2 H at 1.09 to 1.10 Å (106 to 107° apart), 1 N at 1.46 Å and 1 C at 1.51 Å (N–C–C 111 to 112°)", "C10": "2 C at 1.39 Å (121° apart) and 1 Br at 1.91 Å", "C13": "2 H at 1.09 Å (111° apart), 1 N at 1.41 Å and 1 O at 1.47 Å (N–C–O 114°)", "C14": "1 O at 1.35 Å and 2 C at 1.40 Å", "H1, H2, H3, H4, H5, H6, H7, H8, H9, H10, H11, H12, H13 and H14": "1 C at 1.08 to 1.10 Å", "O": "2 C at 1.35 and 1.47 Å (115° apart)", "N": "3 C (1 at 1.41 and 2 at 1.46 Å)", "Br": "1 C at 1.91 Å"}, "lowest_mixture_of_other_formulas": [{"formula": "C", "share_of_atoms": 0.406}, {"formula": "CH4", "space_group": "I-43m", "share_of_atoms": 0.312, "formation_energy_eV_per_atom": -0.258, "structure_is_from": "the Materials Project"}, {"formula": "NH4Br", "space_group": "P-43m", "share_of_atoms": 0.188, "formation_energy_eV_per_atom": -0.6, "structure_is_from": "the Materials Project"}, {"formula": "H2O", "space_group": "R-3", "share_of_atoms": 0.094, "formation_energy_eV_per_atom": -1.067, "structure_is_from": "the Materials Project"}], "energy_above_that_mixture_meV_per_atom": 234}, "measured": ["Measured at 291 K: a = 6.294 Å, b = 10.747 Å, c = 10.993 Å, α = 65.55°, β = 78.67° and γ = 86.68° (Acta Crystallographica E, 2007; COD 2214635). The relaxed volume is 7.7% smaller. In the measured cell, the relaxed fractional coordinates put every atom but H within 0.26 Å of its measured place, and every H within 0.46 Å. A measured place of H is often rough, above all where it was found with X-rays, which hardly see H and put it too near the atom that it is bonded to."], "notes_on_the_results": {"notes": ["DFT reaches this structure both by itself and after a learned potential has taken the relaxation's first steps. No distortion of lower symmetry was looked for, except any that an order of spins or orbitals brings, so the crystal may be unstable against one.", "Its volume ends 8% smaller than in the measured structure from which it began. The calculation leaves out thermal and zero-point expansion.", "The strongest bonds, judged by their lengths, form separate C₁₅H₁₄ONBr groups, and the shortest contact between those is H–H at 2.16 Å. Between atoms other than H it is C–O at 3.38 Å.", "No moments survive from a start with parallel spins.", "The band gap is indirect, from the zone-boundary point k = (0, 0, 0.5) to the zone-boundary point k = (0.5, 0.5, 0.5). The least direct gap lies at a point near k = (0.33, −0.31, 0.29). Here k is in the reciprocal axes of the conventional cell."]}, "run_times": {"relaxation_and_ground_state": ["The learned potential PET-MAD, first guess at the structure, which DFT may not use (64 atoms): 25 s on 4 vCPUs (Intel Xeon).", "r²SCAN+rVV10 single point, 2 runs (64 atoms, 16 k-points, spin-polarised): 21 to 23 s each on 16 vCPUs (Intel Xeon).", "r²SCAN+rVV10 relaxation, 5 runs (64 atoms): from 12 s (16 k-points, 2 steps) to 58 s (16 k-points, 13 steps) on 16 vCPUs (Intel Xeon), summing to 2.6 min.", "r²SCAN+rVV10 single point with band energies, 3 runs (64 atoms, 16 k-points): from 17 s (bands at 82 k-points) to 33 s (bands at 30 k-points) on 16 vCPUs, summing to 77 s.", "Together these used 76 vCPU-minutes."]}}